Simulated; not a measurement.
{"formula": "FrV(PO4)2", "space_group": "C2/m", "property": "relaxed structure and formation energy", "method": {"name": "r²SCAN+U (U = 1 eV on V)", "program": "dft", "known_error": "On oxides and halides with a U in our tests, it missed measured formation enthalpies by 0.03 eV per atom and volumes by 1% on average."}, "notes": ["DFT took every step of the relaxation. No distortion of lower symmetry was looked for, except any that an order of spins or orbitals brings, so the crystal may be unstable against one.", "The values with spin–orbit coupling rest on a further run, with no atom moved. All the others leave it out.", "The hull is built from a list of measured and predicted phases of these elements, in the same method. Most of those were relaxed by a learned potential and then loosely by DFT, which in a few left the potential's cell as it was.", "The energies of the metals with a U, and of O₂, F₂ and Cl₂, each have a shift that is fitted to measured formation enthalpies.", "A label such as O1 counts that element's sites, in the structure's order.", "Our list of phases has no other structure of this formula, so none was compared.", "Nearly all the compounds of Fr from which the hull is built are copies of like elements' compounds, so a missing competing phase is likelier than usual.", "Francium has no stable isotope, so this crystal is radioactive.", "In our tests on oxides, the gap in r²SCAN with a U missed measured ones by 0.5 eV on average, and was about as often too wide as too narrow."], "structure": {"cell": {"a": 8.251, "b": 5.124, "c": 9.027, "beta": 95.02}, "sites": [["Fr", "2a", 0, 0, 0], ["V", "2c", 0, 0, 0.5], ["P", "4i", 0.3665, 0, 0.6761], ["O", "4i", 0.2176, 0, 0.557], ["O", "4i", 0.3212, 0, 0.8314], ["O", "8j", 0.0298, 0.2573, 0.3572]], "relaxed_in": "r²SCAN+U (U = 1 eV on V)", "before_relaxation": {"source": "a guess, made by putting other elements into another crystal's structure, with its cell estimated from like compounds, by learned potentials and a fit to DFT's volumes", "space_group": "C2/m", "cell": {"a": 8.366, "b": 5.119, "c": 8.955, "beta": 94.05}, "sites": [["Fr", "2a", 0, 0, 0], ["V", "2c", 0, 0, 0.5], ["P", "4i", 0.3616, 0, 0.6798], ["O", "4i", 0.2151, 0, 0.5608], ["O", "4i", 0.316, 0, 0.8375], ["O", "8j", 0.0349, 0.2572, 0.3552]]}}, "values": {"formation_energy_eV_per_atom": -2.42, "energy_above_hull_meV_per_atom": 21, "band_gap_eV": 1.32, "gap_is_direct": false, "least_direct_gap_eV": 1.35, "density_g_per_cm3": 4.05, "volume_Å3_per_atom": 15.84, "magnetic_order": "none", "formation_energy_with_spin_orbit_eV_per_atom": -2.42, "band_gap_with_spin_orbit_eV": 1.31, "least_direct_gap_with_spin_orbit_eV": 1.34, "dimensions_of_bonding": 3, "is_polar": false, "nearest_neighbours_Å": {"P–O": 1.48, "V–O": 1.82, "Fr–O": 3.17}, "neighbours": {"Fr": "10 O (2 at 3.17, 4 at 3.27 and 4 at 3.47 Å)", "V": "6 O (2 at 1.82 and 4 at 1.88 Å) [VO₆ octahedron]", "P": "4 O (1 at 1.48, 2 at 1.55 and 1 at 1.56 Å)", "O1": "1 P at 1.56 Å and 1 V at 1.82 Å (P–O–V 153°)", "O2": "1 P at 1.48 Å and 3 Fr (1 at 3.17 and 2 at 3.27 Å)", "O3": "1 P at 1.55 Å, 1 V at 1.88 Å (P–O–V 143°) and 1 Fr at 3.47 Å"}, "lowest_mixture_of_other_formulas": [{"formula": "VO(PO4)", "space_group": "P4/n", "share_of_atoms": 0.583, "formation_energy_eV_per_atom": -2.397, "structure_is_from": "the Materials Project"}, {"formula": "FrPO3", "space_group": "P2_1/c", "share_of_atoms": 0.417, "formation_energy_eV_per_atom": -2.504, "structure_is_by_analogy": true}], "energy_above_that_mixture_meV_per_atom": 21}, "notes_on_the_results": {"notes": ["Through its 6 O, V shares corners with 6 P. Through its 4 O, P shares corners with 3 V. That count leaves out Fr.", "The formation energy is relative to bcc Fr (a calculated form, as the solid has never been made), V's fitted energy, black P (measured enthalpies usually start from red P or else from white P, which lies higher) and O₂'s fitted energy.", "The relaxed crystal is itself among the listed phases, one built by analogy with a form of CsVP₂O₈.", "No moments survive from a start with parallel spins.", "Occupations of the d shells' natural orbitals, out of 1 for each spin, with U = 1 eV on V: V, 0.36, 0.35, 0.29, 0.27, 0.25 in both spins.", "The band gap is indirect, from the zone-boundary point k = (1, 0, −0.5) to Γ. The least direct gap lies at the zone-boundary point k = (1, 0, −0.5). Here k is in the reciprocal axes of the conventional cell."]}, "run_times": {"relaxation_and_ground_state": ["r²SCAN+U single point, 3 runs (12 atoms): from 27 s (36 k-points) to 1.8 min (50 k-points, spin-polarised) on 4 vCPUs (Intel Xeon), summing to 3.2 min.", "r²SCAN+U relaxation (12 atoms, 50 k-points, 9 steps): 1.8 min on 4 vCPUs (Intel Xeon).", "r²SCAN+U single point with band energies, 2 runs (12 atoms, 200 k-points): 16 s (bands at 102 k-points) and 17 s (bands at 26 k-points) on 16 vCPUs (Intel Xeon).", "r²SCAN+U+SOC single point with band energies (12 atoms, 36 k-points, bands at 11 k-points): 56 s on 16 vCPUs (Intel Xeon).", "Together these used 44 vCPU-minutes."]}}